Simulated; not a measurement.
{"material": "Gd₃Si₅ on 6H-SiC(0001)", "family": "contacts to silicon carbide", "design": {"semiconductor": "6H-SiC", "face": "(0001)", "contact": "Gd3Si5"}, "name": "Gd₃Si₅ on 6H-SiC(0001)", "semiconductor": "6H-SiC", "semiconductor_face": "(0001)", "contact": "Gd3Si5", "contact_structure": "AlB₂ type with ordered vacancies", "contact_space_group": "P-62m", "spin": "none, so any magnetic order is left out", "terminating_element": null, "segregated_element": null, "method": "Periodic cells of alternating semiconductor and contact, each with two interfaces and its own orientation of the contact, which takes the strain. The learned potential PET-MAD chose each cell's endings and arrangement. Our DFT code then relaxed all but the semiconductor's middle in r²SCAN (PAW, 480 eV). A barrier joins r²SCAN's Fermi level to the bulk's HSE06 band edges through the electrostatic potential in that middle, with spin–orbit coupling in the valence edge. It is the named face's, and the interface energy is the mean of that face's and the opposite one's. The interface energy is against the bulk semiconductor and the strained contact, whose strain energy is the learned potential's, at the chemical potentials given, which are in the middle of any range that is left free, and against the pure element for any added atoms. That with no reservoir has each cell at the potentials that favour it least, of those that the two crystals allow. A relaxation has settled once its forces are under 0.12 eV/Å and the next step promises under 0.03 eV, or once they are under 0.35 eV/Å and two steps have gained under 0.03 eV.", "check_against_measurements": {"summary": "This method failed its comparison with measurements on such contacts. Against 8 published barriers of cleanly laid or reacted contacts on bare 6H-SiC, it was 0.39 eV off (root mean square), and 0.18 eV too high on average. Seven more, on oxygen-covered 3C-SiC, were 0.71 eV too low. Over all 15, the difference between two contacts was 0.51 eV off, which is worse than the 0.41 eV of predicting none, and had the right sign in only 12 of 23 pairs that differ by 0.2 eV or more. Most compounds, and interface energies, are unchecked. The calculated gaps are 0.11 to 0.14 eV under the measured ones in Hara's thesis (Kyoto University). So these values are this method's, and aren't known to be a real contact's.", "properties": {}}, "known_limit": "Where our DFT code holds a lanthanide's 4f shell in the core, it uses pslibrary's PAW files with an added f projector. That projector was set by agreement with VASP, so a repeat in VASP isn't wholly independent.", "notes": ["with one cell, the barrier is that of the arrangement found, and another search could give a different one", "on this polar face the barrier is rough, as the potential's slope in the semiconductor's middle is followed in a straight line to the face", "the 4f electrons of Gd are held in the core, as for a trivalent atom", "every interface is clean and at 0 K; the search lets the outer 3 to 4 Å of each crystal mix, which for a reactive metal can take up most or all of the contact, as that may be only 11 Å thick", "the search is short and can miss the lowest arrangement, and the barriers have no image lowering or band bending", "the k-mesh is shifted to leave out the zone's centre, so states at a band's very edge aren't sampled; a negative barrier means that the Fermi level lies in the band, and its size is rough", "VASP supplied the band edges' small steps from the k-mesh to the true extrema, and the spin–orbit shift", "the learned potential was given Y in place of Gd", "the search could add or remove outer atoms, so the element that meets the contact needn't be the one that usually ends this face"], "electron_barrier_eV": 0.63, "hole_barrier_eV": 2.28, "hse06_band_gap_eV": 2.91, "interface_energy_J_per_m2": 1.73, "interface_energy_with_no_reservoir_J_per_m2": 1.81, "values_are": "means over the cells", "cells_without_a_result": 0, "barrier_standard_error_eV": 0.27, "barrier_standard_error_is": "from the 0.27 eV by which such a contact's cells usually scatter", "chemical_potentials_against_the_elements_eV": {"Si": -0.36, "C": -0.36, "Gd": -1.37}, "cells": [{"contact_face": "(11-21)", "contact_strains_percent": [6.1, -0.5], "area_angstrom2": 65.6, "formula": "C72Gd18Si100", "electron_barrier_eV": 0.63, "hole_barrier_eV": 2.28, "interface_energy_J_per_m2": 1.73, "rough_electron_barrier_at_the_opposite_face_eV": 1.94, "k_mesh": [4, 4, 1], "largest_force_eV_per_angstrom": 0.065, "relaxation_settled": true, "thickest_mixed_layer_angstrom": 0.0, "contact_atoms": 46, "contact_atoms_over_3.6_angstrom_from_the_semiconductors": 34, "structure_from_the_learned_potential": {"lattice_angstrom": [[-1.538, 7.993, 0.0], [-7.692, -2.664, 0.0], [1.633, -1.571, 37.767]], "species": ["Si", "Si", "Si", "Gd", "Gd", "Gd", "Si", "Si", "Si", "Si", "Si", "Gd", "Gd", "Gd", "C", "C", "C", "C", "C", "C", "C", "C", "Si", "Si", "Si", "Si", "Si", "Si", "Si", "Si", "C", "C", "C", "C", "C", "C", "C", "C", "Si", "Si", "Si", "Si", "Si", "Si", "Si", "Si", "C", "C", "C", "C", "C", "C", "C", "C", "Si", "Si", "Si", "Si", "Si", "Si", "Si", "Si", "C", "C", "C", "C", "C", "C", "C", "C", "Si", "Si", "Si", "Si", "Si", "Si", "Si", "Si", "C", "C", "C", "C", "C", "C", "C", "C", "Si", "Si", "Si", "Si", "Si", "Si", "Si", "Si", "C", "C", "C", "C", "C", "C", "C", "C", "Si", "Si", "Si", "Si", "Si", "Si", "Si", "Si", "C", "C", "C", "C", "C", "C", "C", "C", "Si", "Si", "Si", "Si", "Si", "Si", "Si", "Si", "C", "C", "C", "C", "C", "C", "C", "C", "Si", "Si", "Si", "Si", "Si", "Si", "Si", "Si", "C", "C", "C", "C", "C", "C", "C", "C", "Si", "Si", "Si", "Si", "Si", "Si", "Si", "Si", "Si", "Si", "Gd", "Gd", "Si", "Si", "Gd", "Si", "Si", "Si", "Gd", "Gd", "Gd", "Si", "Si", "Si", "Si", "Si", "Si", "Gd", "Gd", "Gd", "Si", "Si", "Si", "Si", "Si", "Gd", "Gd", "Gd", "Si", "Si"], "cartesian_positions_angstrom": [[-3.278, 3.664, -15.226], [-1.682, 7.449, -15.116], [-5.755, 0.39, -15.12], [-6.302, 5.414, -14.761], [-2.814, 0.609, -14.745], [-8.086, 2.128, -14.751], [-7.654, -0.911, -14.263], [-3.184, 5.724, -13.945], [-5.021, 2.554, -13.956], [-4.936, 6.13, -12.297], [-6.241, 3.866, -12.297], [-1.49, 7.647, -12.197], [-5.83, 0.13, -12.197], [-1.792, 2.814, -12.126], [-1.535, 0.898, -10.451], [-7.7, 0.878, -10.452], [-6.163, -1.772, -10.432], [-6.135, 3.561, -10.413], [-4.615, 6.194, -10.413], [-3.051, 3.535, -10.348], [-1.532, 6.243, -10.327], [-4.636, 0.868, -10.328], [-4.558, 4.406, -9.796], [-6.171, 1.777, -9.781], [-3.088, 7.117, -9.781], [-7.695, -0.888, -9.772], [-3.114, 1.742, -9.767], [-1.53, 4.488, -9.767], [-7.68, 4.455, -9.747], [-4.623, -0.908, -9.747], [-4.619, 4.441, -7.885], [-3.092, 7.11, -7.878], [-6.167, 1.784, -7.878], [-7.696, -0.887, -7.873], [-1.529, 4.438, -7.86], [-3.071, 1.767, -7.86], [-4.617, -0.901, -7.858], [-7.682, 4.447, -7.858], [-4.615, 2.664, -7.25], [-3.078, 5.326, -7.25], [-6.158, 0.002, -7.249], [-0.005, 0.001, -7.25], [-1.541, 2.664, -7.243], [-7.695, 2.667, -7.233], [-3.082, -0.001, -7.233], [-6.146, 5.324, -7.23], [-6.155, 0.001, -5.349], [-7.692, 2.666, -5.339], [-3.079, -0.002, -5.339], [-4.617, 2.665, -5.349], [-6.152, 5.327, -5.338], [-0.002, -0.001, -5.35], [-1.539, 2.664, -5.344], [-3.079, 5.329, -5.35], [-7.693, -0.888, -4.725], [-1.54, 4.44, -4.724], [-4.617, -0.889, -4.722], [-6.154, 1.777, -4.724], [-7.693, 4.441, -4.722], [-3.078, 7.104, -4.724], [-3.078, 1.776, -4.724], [-4.614, 4.44, -4.722], [-7.692, -0.888, -2.831], [-1.538, 4.441, -2.831], [-4.615, -0.888, -2.831], [-6.153, 1.776, -2.831], [-7.692, 4.441, -2.831], [-3.077, 7.105, -2.831], [-3.077, 1.776, -2.831], [-4.615, 4.441, -2.831], [-1.538, 0.888, -2.204], [-3.077, 3.553, -2.204], [-6.153, -1.776, -2.204], [-7.692, 0.888, -2.204], [-1.538, 6.217, -2.204], [-4.615, 6.217, -2.204], [-4.615, 0.888, -2.204], [-6.153, 3.553, -2.204], [-1.538, 0.888, -0.317], [-3.077, 3.553, -0.317], [-6.153, -1.776, -0.317], [-7.692, 0.888, -0.317], [-1.538, 6.217, -0.317], [-4.615, 6.217, -0.317], [-4.615, 0.888, -0.317], [-6.153, 3.553, -0.317], [-6.153, 0.0, 0.314], [-7.692, 2.664, 0.314], [-3.077, 0.0, 0.314], [-4.615, 2.664, 0.314], [-6.153, 5.329, 0.314], [0.0, 0.0, 0.314], [-1.538, 2.664, 0.314], [-3.077, 5.329, 0.314], [-6.153, 0.0, 2.206], [-7.692, 2.664, 2.206], [-3.077, 0.0, 2.206], [-4.615, 2.664, 2.206], [-6.153, 5.329, 2.206], [0.0, 0.0, 2.206], [-1.538, 2.664, 2.206], [-3.077, 5.329, 2.206], [-1.538, 0.888, 2.831], [-3.077, 3.553, 2.831], [-6.153, -1.776, 2.831], [-7.692, 0.888, 2.831], [-1.538, 6.217, 2.831], [-4.615, 6.217, 2.831], [-4.615, 0.888, 2.831], [-6.153, 3.553, 2.831], [-1.534, 0.89, 4.722], [-3.082, 3.55, 4.728], [-6.144, -1.773, 4.731], [-7.696, 0.891, 4.711], [-1.538, 6.225, 4.728], [-4.616, 6.219, 4.728], [-4.613, 0.88, 4.731], [-6.153, 3.55, 4.722], [-7.686, -0.879, 5.334], [-1.542, 4.444, 5.333], [-4.608, -0.891, 5.373], [-6.159, 1.768, 5.334], [-7.683, 4.442, 5.347], [-3.082, 7.111, 5.345], [-3.073, 1.768, 5.346], [-4.622, 4.444, 5.345], [-1.543, 4.445, 7.221], [-6.163, 1.759, 7.22], [-7.68, -0.87, 7.221], [-4.628, 4.445, 7.245], [-3.085, 7.117, 7.246], [-7.681, 4.445, 7.25], [-3.073, 1.767, 7.248], [-4.602, -0.894, 7.308], [-7.69, -2.642, 7.814], [-4.632, 2.654, 7.811], [-3.078, 5.332, 7.84], [-1.529, 2.672, 7.841], [-7.692, 2.655, 7.843], [-6.148, -0.001, 7.895], [-3.068, 0.007, 7.925], [-6.153, 5.32, 7.925], [-7.692, -2.621, 9.676], [-4.651, 2.644, 9.671], [-3.082, 5.334, 9.73], [-1.522, 2.679, 9.736], [-7.695, 2.644, 9.738], [-6.133, -0.012, 9.826], [-6.158, 5.298, 9.933], [-3.052, 0.02, 9.936], [-3.093, 1.888, 10.342], [-7.797, 4.399, 10.348], [-1.557, 4.451, 10.391], [-4.55, 4.37, 10.373], [-2.982, 7.086, 10.378], [-7.692, -0.884, 10.398], [-6.154, 1.776, 10.402], [-4.616, -0.888, 10.582], [-3.677, 3.293, 12.421], [-1.626, 6.865, 12.447], [-6.344, 4.962, 12.84], [-2.862, 0.351, 12.842], [-7.336, -1.402, 12.89], [-5.535, 1.727, 12.864], [-0.849, 4.027, 13.104], [-4.49, 6.174, 14.792], [-1.004, 1.695, 14.928], [-6.628, 2.632, 14.898], [-5.74, -0.252, 15.274], [-3.692, 3.266, 15.357], [-1.593, 6.838, 15.408], [-6.247, 4.836, 15.768], [-2.783, 0.364, 15.828], [-0.74, 3.919, 15.929], [-7.569, 5.523, 17.575], [-3.813, 1.513, 17.702], [-2.363, 4.148, 17.799], [-0.863, 1.619, 17.953], [-6.567, 2.573, 17.909], [-4.514, 6.167, 17.898], [-1.54, 6.485, 18.338], [-5.457, -0.216, 18.3], [-4.509, 3.766, 19.733], [-1.136, -0.446, 20.148], [-6.889, 0.262, 20.14], [-7.358, 5.394, 20.464], [-3.753, 0.947, 20.596], [-1.703, 4.485, 20.619], [-6.327, 2.534, 20.86], [-4.366, 5.939, 20.858]]}, "structure_relaxed_in_r2scan": {"lattice_angstrom": [[-1.538, 7.993, 0.0], [-7.692, -2.664, 0.0], [1.64, -1.616, 37.864]], "species": ["Si", "Si", "Si", "Gd", "Gd", "Gd", "Si", "Si", "Si", "Si", "Si", "Gd", "Gd", "Gd", "C", "C", "C", "C", "C", "C", "C", "C", "Si", "Si", "Si", "Si", "Si", "Si", "Si", "Si", "C", "C", "C", "C", "C", "C", "C", "C", "Si", "Si", "Si", "Si", "Si", "Si", "Si", "Si", "C", "C", "C", "C", "C", "C", "C", "C", "Si", "Si", "Si", "Si", "Si", "Si", "Si", "Si", "C", "C", "C", "C", "C", "C", "C", "C", "Si", "Si", "Si", "Si", "Si", "Si", "Si", "Si", "C", "C", "C", "C", "C", "C", "C", "C", "Si", "Si", "Si", "Si", "Si", "Si", "Si", "Si", "C", "C", "C", "C", "C", "C", "C", "C", "Si", "Si", "Si", "Si", "Si", "Si", "Si", "Si", "C", "C", "C", "C", "C", "C", "C", "C", "Si", "Si", "Si", "Si", "Si", "Si", "Si", "Si", "C", "C", "C", "C", "C", "C", "C", "C", "Si", "Si", "Si", "Si", "Si", "Si", "Si", "Si", "C", "C", "C", "C", "C", "C", "C", "C", "Si", "Si", "Si", "Si", "Si", "Si", "Si", "Si", "Si", "Si", "Gd", "Gd", "Si", "Si", "Gd", "Si", "Si", "Si", "Gd", "Gd", "Gd", "Si", "Si", "Si", "Si", "Si", "Si", "Gd", "Gd", "Gd", "Si", "Si", "Si", "Si", "Si", "Gd", "Gd", "Gd", "Si", "Si"], "cartesian_positions_angstrom": [[-3.35, 3.738, -15.254], [-1.682, 7.456, -15.112], [-5.744, 0.429, -15.111], [-6.271, 5.431, -14.77], [-2.784, 0.712, -14.779], [-8.148, 2.105, -14.772], [-7.6, -0.93, -14.298], [-3.223, 5.794, -14.044], [-5.063, 2.564, -14.064], [-4.967, 6.14, -12.282], [-6.283, 3.856, -12.296], [-1.49, 7.641, -12.21], [-5.824, 0.15, -12.204], [-1.794, 2.82, -12.099], [-1.532, 0.893, -10.471], [-7.695, 0.875, -10.468], [-6.163, -1.773, -10.43], [-6.132, 3.551, -10.422], [-4.612, 6.19, -10.419], [-3.051, 3.536, -10.32], [-1.529, 6.23, -10.312], [-4.622, 0.868, -10.307], [-4.563, 4.405, -9.793], [-6.163, 1.772, -9.773], [-3.082, 7.11, -9.78], [-7.692, -0.892, -9.778], [-3.104, 1.739, -9.755], [-1.522, 4.482, -9.754], [-7.681, 4.45, -9.746], [-4.621, -0.908, -9.743], [-4.619, 4.44, -7.883], [-3.092, 7.108, -7.878], [-6.165, 1.784, -7.874], [-7.695, -0.89, -7.872], [-1.524, 4.436, -7.854], [-3.066, 1.763, -7.854], [-4.613, -0.906, -7.854], [-7.677, 4.443, -7.856], [-4.611, 2.662, -7.253], [-3.076, 5.324, -7.254], [-6.155, -0.001, -7.25], [-0.003, -0.004, -7.251], [-1.538, 2.662, -7.239], [-7.692, 2.665, -7.231], [-3.079, -0.004, -7.231], [-6.145, 5.321, -7.228], [-6.153, -0.001, -5.349], [-7.69, 2.665, -5.336], [-3.078, -0.004, -5.336], [-4.615, 2.662, -5.349], [-6.151, 5.326, -5.334], [-0.001, -0.002, -5.349], [-1.537, 2.662, -5.339], [-3.077, 5.328, -5.349], [-7.692, -0.889, -4.725], [-1.538, 4.44, -4.724], [-4.615, -0.89, -4.722], [-6.152, 1.776, -4.724], [-7.691, 4.44, -4.722], [-3.077, 7.103, -4.725], [-3.076, 1.775, -4.724], [-4.613, 4.438, -4.724], [-7.692, -0.888, -2.831], [-1.538, 4.441, -2.831], [-4.615, -0.888, -2.831], [-6.153, 1.776, -2.831], [-7.692, 4.441, -2.831], [-3.077, 7.105, -2.831], [-3.077, 1.776, -2.831], [-4.615, 4.441, -2.831], [-1.538, 0.888, -2.204], [-3.077, 3.553, -2.204], [-6.153, -1.776, -2.204], [-7.692, 0.888, -2.204], [-1.538, 6.217, -2.204], [-4.615, 6.217, -2.204], [-4.615, 0.888, -2.204], [-6.153, 3.553, -2.204], [-1.538, 0.888, -0.317], [-3.077, 3.553, -0.317], [-6.153, -1.776, -0.317], [-7.692, 0.888, -0.317], [-1.538, 6.217, -0.317], [-4.615, 6.217, -0.317], [-4.615, 0.888, -0.317], [-6.153, 3.553, -0.317], [-6.153, 0.0, 0.314], [-7.692, 2.664, 0.314], [-3.077, 0.0, 0.314], [-4.615, 2.664, 0.314], [-6.153, 5.329, 0.314], [0.0, 0.0, 0.314], [-1.538, 2.664, 0.314], [-3.077, 5.329, 0.314], [-6.153, 0.0, 2.206], [-7.692, 2.664, 2.206], [-3.077, 0.0, 2.206], [-4.615, 2.664, 2.206], [-6.153, 5.329, 2.206], [0.0, 0.0, 2.206], [-1.538, 2.664, 2.206], [-3.077, 5.329, 2.206], [-1.538, 0.888, 2.831], [-3.077, 3.553, 2.831], [-6.153, -1.776, 2.831], [-7.692, 0.888, 2.831], [-1.538, 6.217, 2.831], [-4.615, 6.217, 2.831], [-4.615, 0.888, 2.831], [-6.153, 3.553, 2.831], [-1.539, 0.893, 4.722], [-3.086, 3.552, 4.728], [-6.151, -1.772, 4.731], [-7.699, 0.891, 4.712], [-1.544, 6.224, 4.728], [-4.622, 6.22, 4.729], [-4.617, 0.882, 4.731], [-6.159, 3.549, 4.722], [-7.69, -0.878, 5.336], [-1.545, 4.443, 5.334], [-4.615, -0.889, 5.372], [-6.162, 1.767, 5.336], [-7.69, 4.444, 5.346], [-3.088, 7.114, 5.345], [-3.079, 1.772, 5.347], [-4.629, 4.444, 5.344], [-1.549, 4.446, 7.22], [-6.168, 1.759, 7.22], [-7.687, -0.87, 7.222], [-4.636, 4.445, 7.238], [-3.092, 7.118, 7.241], [-7.693, 4.447, 7.243], [-3.082, 1.773, 7.246], [-4.612, -0.892, 7.309], [-7.7, -2.641, 7.824], [-4.642, 2.658, 7.821], [-3.09, 5.334, 7.835], [-1.536, 2.671, 7.847], [-7.696, 2.659, 7.843], [-6.158, -0.001, 7.91], [-3.076, 0.012, 7.925], [-6.164, 5.318, 7.924], [-7.707, -2.622, 9.688], [-4.664, 2.651, 9.682], [-3.103, 5.34, 9.707], [-1.535, 2.68, 9.74], [-7.702, 2.655, 9.729], [-6.153, -0.007, 9.844], [-6.172, 5.3, 9.911], [-3.063, 0.029, 9.918], [-3.106, 1.894, 10.36], [-7.805, 4.403, 10.361], [-1.58, 4.472, 10.378], [-4.564, 4.388, 10.381], [-3.008, 7.08, 10.384], [-7.712, -0.888, 10.424], [-6.171, 1.785, 10.424], [-4.618, -0.891, 10.607], [-3.642, 3.305, 12.448], [-1.64, 6.774, 12.454], [-6.309, 4.94, 12.856], [-2.828, 0.318, 12.86], [-7.349, -1.512, 12.928], [-5.478, 1.744, 12.896], [-0.781, 3.97, 13.023], [-4.476, 6.134, 14.808], [-0.97, 1.677, 14.921], [-6.562, 2.618, 14.879], [-5.669, -0.299, 15.331], [-3.63, 3.239, 15.385], [-1.535, 6.81, 15.397], [-6.19, 4.802, 15.805], [-2.726, 0.301, 15.808], [-0.639, 3.91, 15.824], [-7.512, 5.504, 17.588], [-3.817, 1.322, 17.664], [-2.056, 4.373, 17.667], [-0.816, 1.622, 17.924], [-6.566, 2.547, 17.935], [-4.474, 6.169, 17.912], [-1.464, 6.602, 18.387], [-5.476, -0.275, 18.336], [-4.627, 3.833, 19.893], [-1.129, -0.433, 20.175], [-6.872, 0.272, 20.17], [-7.337, 5.392, 20.517], [-3.764, 0.932, 20.628], [-1.696, 4.512, 20.647], [-6.352, 2.487, 20.936], [-4.332, 5.985, 20.932]]}}], "notes_on_the_results": {"notes": ["the search could add or remove atoms at the chemical potentials given, as if from a reservoir, and the interface energy includes what that gained; had the two crystals been their only source, with pure elements left over, the same cells would give 1.81 J/m², or less if those elements reacted in turn"]}, "run_times": ["structure search with the learned potential PET-MAD, 2 runs (159 to 190 atoms): 682 to 714 s each on 16 vCPUs (AMD EPYC).", "r²SCAN relaxation in our DFT code (190 atoms): 373 s on 16 vCPUs (AMD EPYC).", "r²SCAN single point in our DFT code (190 atoms): 300 s on 16 vCPUs (AMD EPYC)."]}